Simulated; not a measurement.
{"step": "cyclo[C(CH2CH3)CH2CH2CHCH]* → EtCpH* + H*", "abbreviations": {"EtCpH": "1-ethylcyclopentadiene, C7H10"}, "face": "CoSi₂(111)", "about": "Part of a network of reactions for the thermal atomic layer deposition of CoSi2 on itself. The slab was cut from the crystal at rev-vdW-DF2's lattice (a = 5.349 Å), and is 10.7 Å thick, with its lowest 50% of atoms held and Si outermost. In rev-vdW-DF2 it had the lowest surface energy of 18 endings of 9 low-index faces that aren't polar, each in its smallest cell, at chemical potentials midway between those of the film's equilibria with its two neighbouring solids. In rev-vdW-DF2's tests of this slab with Cl, CO and an adatom, a finer k-mesh than the energies' moved an energy of adsorption by up to 0.02 eV (1.6%), a wider cell (where the site was the same) by 0.01 eV (1.2%), and more held layers by 0.09 eV (7.5%), where the percentages are of those energies' mean size.", "method": "Plane-wave PAW DFT in our DFT code. rev-vdW-DF2 made the structures and vibrations, from starts that learned potentials proposed, and r²SCAN+rVV10, optB88-vdW and RPBE are single points on those structures. optB88-vdW is close kin to rev-vdW-DF2, so their agreement shows little, and RPBE has no dispersion, so it binds large fragments too weakly. A star marks what is adsorbed. Each fragment is alone in its cell on a clean face, where a film that grows is crowded and rough. Energies are electronic, with no zero-point energy unless they say so. The slab is Co36Si72, with its lowest 54 atoms held, in a cell of 1.12 nm² by 27.5 Å, with a dipole correction. Its k-mesh is 2×2 shifted for structures and 3×3 shifted for energies, which are extrapolated from a Gaussian smearing of 0.2 eV. Each energy had a search for lower electronic states. rev-vdW-DF2's also tested for a magnet, and the other methods have spin only where it found one. Wavenumbers are with the slab held still, so by the reduced mass the stretch of a bond to one of its atoms is too low, by up to about half where that atom is much the lighter. Reactants and products are each at their lowest found, and apart, from runs that aren't among those timed here. Atoms count as bonded within 1.22 times the sum of their covalent radii plus 0.1 Å, and hollows of different stacking aren't told apart.", "search": "The learned potential PET-MAD began 18 scans and 40 guesses with the bonds half made, and refined the lowest, which it also tried at 24 other places. Another learned potential climbed from 32 copies of the lowest tops. DFT tried 4 of the lowest paths, and a lower one may exist. Moves between sites and conformers are taken to be faster than the step. One calculator jumped between all these structures, which is the likely cause of any warning on its trajectory's energy.", "known_errors": ["Against 15 barriers of small molecules on Ru, Rh, Ir and NiAl, derived from measurements (three are those of functionals that match molecular beams, one of them RPBE), the mean absolute error was 0.41 eV (46% of the mean size) in rev-vdW-DF2, 0.50 (55%) in r²SCAN+rVV10, 0.35 (39%) in optB88-vdW and 0.16 (18%) in RPBE. On average rev-vdW-DF2 put the 7 from the gas 0.56 eV (77%) too low, the 5 splittings on the surface 0.29 eV (31%) too low and the 3 recombinations 0.28 eV (22%) too high. In rev-vdW-DF2, 29 differences between them of over 0.2 eV (0.87 on average) were 58% off, and 86% had the right sign. So rev-vdW-DF2 missed our pass mark (0.2 eV and 25%, with differences under 50% off and 85% right in sign). RPBE met it. Trends between faces are barely tested. No measured case had a halogen, a precursor or a large ligand, or was on Mo or a silicide.", "A random 162 steps were searched again on PET-MAD alone, about three times as hard and from another seed. In rev-vdW-DF2 its top was over 0.1 eV lower (about 14% of a typical barrier) in 24, and that much higher in 11. Only 10 of the lower ones were converged saddles that lead to the products, and those were at most 0.5 eV lower.", "As a test of the program alone, VASP made r²SCAN+rVV10 single points on the same structures for 1099 steps of smaller fragments without spin. Its barriers differed from our DFT code's by a mean 0.004 eV (0.6% of their mean size), and by at most 0.03."], "outcome": "The top is a saddle that was converged on DFT's forces, with a negative curvature along its mode. DFT relaxations from its two sides gave the structures before and after it. Those could stop at 0.05 eV/Å, so either may be a shelf and no true minimum.", "top_above_the_reactants_eV": {"rev-vdW-DF2": 0.85, "r²SCAN+rVV10": 0.82, "optB88-vdW": 0.95, "RPBE": 1.08, "range": "0.26 eV, 28% of their mean size (0.13 eV without RPBE)"}, "reaction_energy_eV": {"rev-vdW-DF2": 0.14, "r²SCAN+rVV10": -0.07, "optB88-vdW": 0.35, "RPBE": 0.61, "range": "0.68 eV, 232% of their mean size (0.42 eV without RPBE)", "signs": "differ"}, "rates": {"about": "By transition-state theory, at kT/h over the highest in free energy of the top and the two sides, with no tunnelling, diffusion or count of equivalent paths. Where two fragments meet, a constant is per site, and is to be multiplied by both coverages. The adsorbate's atoms vibrate harmonically on a rigid slab, with imaginary modes and those under 50 cm⁻¹ raised to that, which understates the entropy of what is loosely bound.", "°C": [200, 300, 400], "forward": {"rev-vdW-DF2_zero_point_change_to_the_top_eV": -0.19, "rev-vdW-DF2_prefactor_over_the_top_at_300_°C_per_s": "3.9e+12", "log10_rate_constant_per_s": {"rev-vdW-DF2": [5.4, 6.8, 7.7], "r²SCAN+rVV10": [5.8, 7.0, 7.9], "optB88-vdW": [4.4, 5.9, 6.9], "RPBE": [3.0, 4.8, 6.0], "range": [2.8, 2.2, 1.9], "range_without_RPBE": [1.4, 1.1, 1.0]}}, "backward": {"rev-vdW-DF2_zero_point_change_to_the_top_eV": -0.05, "rev-vdW-DF2_prefactor_over_the_top_at_300_°C_per_s": "1.0e+14", "log10_rate_constant_per_s": {"rev-vdW-DF2": [6.9, 8.2, 9.2], "r²SCAN+rVV10": [5.0, 6.6, 7.8], "optB88-vdW": [8.1, 9.2, 10.0], "RPBE": [9.5, 10.4, 11.0], "range": [4.5, 3.8, 3.2], "range_without_RPBE": [3.1, 2.6, 2.2]}}}, "in_rev-vdW-DF2": {"apart": {"cyclo[C(CH2CH3)CH2CH2CHCH]*": "C to 1 Si", "EtCpH*": "C to 1 Si (×2); C to 1 Co (×2)", "H*": "H to 1 Co and 1 Si"}, "along_the_path": {"before": {"eV_against_the_top_on_the_structures_mesh": -0.62, "parting_C13–H15_Å": 1.11, "bonded": "C to 1 Si"}, "top": {"eV_against_the_top_on_the_structures_mesh": 0.0, "parting_C13–H15_Å": 1.72, "bonded": "C to 1 Si; H to 1 Co"}, "after": {"eV_against_the_top_on_the_structures_mesh": -0.19, "parting_C13–H15_Å": 2.65, "bonded": "H to 1 Co and 1 Si"}}, "at_the_top": {"bonds_to_the_slab_Å": {"C8–Si(s)": [2.16], "H15–Co(s)": [1.63]}, "own_bonds_Å": {"C1–C5": 1.53, "C5–C8": 1.52, "C8–C9": 1.44, "C9–C11": 1.39, "C11–C13": 1.41, "C8–C16": 1.53, "C13–C16": 1.5}, "bader_charge_e": -0.26, "bader_charges_e": {"C1": 0.03, "C5": 0.05, "C8": -0.31, "C9": -0.04, "C11": -0.02, "C13": -0.05, "C16": 0.03}, "work_function_eV": {"clean": 5.15, "with_it": 4.16}, "d_band_centre_of_the_bonded_atoms_when_clean_eV": -1.26, "largest_move_of_a_slab_atom_Å": 0.12, "wavenumbers_cm-1": "434i 58 60 75 121 139 160 201 225 273 336 404 492 535 583 623 745 767 786 802 817 877 911 941 947 1009 1037 1052 1063 1088 1156 1188 1224 1237 1278 1302 1332 1359 1384 1417 1435 1442 1446 1449 2881 2911 2942 2962 2967 3004 3011 3091 3104 3127", "structure_Å": "C1 0.00 0.00 4.20; H2 -0.42 0.81 4.81; H3 1.07 -0.09 4.46; H4 -0.50 -0.94 4.50; C5 -0.16 0.27 2.70; H6 0.29 -0.57 2.14; H7 0.41 1.17 2.42; C8 -1.61 0.45 2.27; C9 -2.54 -0.61 2.56; H10 -2.26 -1.67 2.57; C11 -3.82 -0.12 2.80; H12 -4.71 -0.72 2.95; C13 -3.79 1.28 2.66; H14 -4.63 1.95 2.88; H15 -4.07 1.39 0.98; C16 -2.36 1.72 2.67; H17 -2.13 2.62 2.08; H18 -2.09 1.95 3.72; Si(s) -1.65 0.43 0.11; Co(s) -3.58 1.53 -0.57"}}, "run_times": ["a search for a fragment's poses with the learned potential PET-MAD (126 atoms): 1,180 s on 16 vCPUs (AMD EPYC).", "a search for a step's saddles with the learned potential PET-MAD (126 atoms): 1,435 s on 16 vCPUs (AMD EPYC).", "rev-vdW-DF2 search for a saddle and its ends in our DFT code, with the learned potential PET-MAD choosing the steps, 2 runs (126 atoms): 453 to 816 s each on 16 vCPUs (AMD EPYC).", "rev-vdW-DF2 relaxation of a slab in our DFT code (108 atoms): 32 s on 16 vCPUs (AMD EPYC).", "rev-vdW-DF2 single point on a slab in our DFT code, with a search for lower electronic states, 3 runs (108 to 126 atoms): 19 to 265 s each on 16 vCPUs (AMD EPYC).", "r²SCAN+rVV10 single point on a slab in our DFT code, with a search for lower electronic states, 2 runs (108 to 126 atoms): 115 to 174 s each on 16 vCPUs (AMD EPYC).", "optB88-vdW single point on a slab in our DFT code, with a search for lower electronic states, 2 runs (108 to 126 atoms): 45 to 95 s each on 16 vCPUs (AMD EPYC, Intel Xeon).", "RPBE single point on a slab in our DFT code, with a search for lower electronic states, 2 runs (108 to 126 atoms): 34 to 49 s each on 16 vCPUs (AMD EPYC).", "searches for saddles and their ends with a learned potential, and not DFT (126 atoms): 8 s on one shared H100.", "rev-vdW-DF2 force constants of an adsorbate by finite differences in our DFT code, 3 runs (126 atoms): 522 to 1,730 s each on 16 vCPUs (AMD EPYC, Intel Xeon)."]}